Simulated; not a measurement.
{"formula": "Ag2NbV2S6", "space_group": "P-1", "property": "orbital make-up of the electronic states", "method": {"name": "r²SCAN, with Löwdin's projections of the states", "program": "our DFT code", "known_error": "In our tests on 61 crystals, our DFT code and VASP agreed within 0.05 eV on a centre and 1 point on a share nine times in ten, but another choice of orbitals often changes a share by 10 to 60% of itself, and typically moves a centre by 0.1 eV, or by 0.3 for an early metal's d and 0.7 for a metal's p."}, "notes": ["Our DFT code projects the states on free atoms' orbitals, made orthogonal by Löwdin's method, and our own script averages over energy, so counts and shares are approximate.", "A shell's centre is the mean energy of the middle 80% of its filled states, over all its element's atoms, and its marks are the means around their 10% and 90% points. Its count includes its share of the bonds, so a formally empty shell has one too.", "The shares of the highest filled and the lowest empty state are means over any states that are degenerate with them. Those within 0.3 eV can differ, since a flatter band nearby can outweigh that state.", "The rest of the states lies in shells that aren't named, such as most elements' outer s, or in no orbital, as between the atoms. Most metals' empty p shells aren't projected on, so their neighbours' counts and shares take in part of that weight.", "The remaining notes are on the crystal's structure and ground state.", "r²SCAN can choose the wrong magnetic order, or give one to a crystal that really has none."], "caution": "The crystal's structure or ground state is in some doubt; see the notes after the results.", "structure": {"cell": {"a": 5.962, "b": 5.963, "c": 7.341, "alpha": 82.71, "beta": 74.25, "gamma": 60.03}, "sites": [["Ag", "2i", 0.2446, 0.2403, 0.4655], ["Nb", "1a", 0, 0, 0], ["V", "2i", 0.3445, 0.3537, 0.9975], ["S", "2i", 0.0759, 0.334, 0.8013], ["S", "2i", 0.2697, 0.0024, 0.1959], ["S", "2i", 0.4052, 0.6641, 0.7875]], "relaxed_in": "r²SCAN", "starting_structure": "a calculated one from the Alexandria database"}, "values": {"filled_shells": {"Ag 4d": {"electrons_per_atom": 9.8, "centre_eV": -4.24, "lower_mark_eV": -5.6, "upper_mark_eV": -2.6}, "Nb 4d": {"electrons_per_atom": 3.8, "centre_eV": null, "lower_mark_eV": null, "upper_mark_eV": -1.1}, "V 3d": {"electrons_per_atom": 3.7, "centre_eV": -2.16, "lower_mark_eV": -5.9, "upper_mark_eV": -0.4}, "S 3p": {"electrons_per_atom": 4.7, "centre_eV": -3.8, "lower_mark_eV": -5.9, "upper_mark_eV": -1.7}}, "shares_within_0.3_eV_of_the_valence_band_top_percent": {"V 3d": 60, "S 3p": 27, "Nb 4d": 7, "Ag 4d": 2, "the rest": 4}, "shares_within_0.3_eV_of_the_conduction_band_bottom_percent": {"V 3d": 40, "Nb 4d": 35, "S 3p": 16, "Ag 4d": 1, "the rest": 8}, "shares_of_the_highest_filled_state_percent": {"V 3d": 62, "S 3p": 31, "Nb 4d": 3, "Ag 4d": 2, "the rest": 2}, "shares_of_the_lowest_empty_state_percent": {"Nb 4d": 38, "V 3d": 30, "S 3p": 17, "Ag 4d": 1, "the rest": 14}}, "ground_state": {"method": "r²SCAN", "program": "our DFT code", "energy_above_hull_meV_per_atom": 50, "magnetic_order": "antiferromagnetic"}, "notes_on_the_results": {"notes": ["Part of Nb 4d lies far down, among the s bands, which pull its lower mark down to −10.3 eV, and can pull its centre too, which comes out at −4.24 eV, so neither is given as a value.", "Energies are from the valence-band top, and states are counted down to −12 eV, or −17 for Nb 4d, V 3d and S 3p. A shell may have gaps between its marks, so its centre is a mean and needn't be a level. Weight in a distant band can pull a mark far out, and the centre too.", "The remaining notes are on the crystal's structure and ground state.", "The crystal's relaxation began in space group C2/m with 11 atoms in the primitive cell, and didn't keep that symmetry.", "Calculated moments can open a gap as narrow as this crystal's in one that is really a metal, as r²SCAN's do in TaSe₂, though a real gap may also be wider."]}, "run_times": {"this_property": ["Our DFT code, r²SCAN single point with density of states (22 atoms, 60 k-points, 480-point k-mesh for the density of states, spin-polarised): 4.3 min on 16 vCPUs (Intel Xeon)."]}}